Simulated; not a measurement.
{"formula": "YbAs", "space_group": "Fm-3m", "property": "a calculation that gave no result", "of": "the elastic constants, and the bulk, shear and Young's moduli, in HSE06", "method": {"name": "small strains in HSE06, starting from the crystal as relaxed in HSE06+D3", "program": "dft", "in_general": "The crystal is relaxed in HSE06, with D3 dispersion if its ground state is in HSE06+D3 or has layers, chains or molecules, and strained slightly along each independent direction, in its magnetic order. Each cell's atoms are relaxed on a coarse k-mesh, and r²SCAN's change of stress on a fine one corrects for that, except in magnetic, correlated or nearly gapless insulators. The moduli are Hill's means at 0 K. The DFT code relaxes the crystal and each strained cell's atoms, and gives the stresses. Our own scripts combine them and fit the constants."}, "notes": ["Its times may leave out other runs that it had begun."], "structure": {"cell": {"a": 5.68}, "sites": [["Yb", "4a", 0, 0, 0], ["As", "4b", 0.5, 0.5, 0.5]], "relaxed_in": "HSE06+D3", "starting_structure": "a measured one from the Crystallography Open Database"}, "notes_on_the_results": {"notes": ["The electrons did not reach self-consistency."]}, "run_times": {"this_calculation": ["r²SCAN+rVV10 relaxation in a fixed cell for the elastic constants, 4 runs (4 atoms, 4,212 k-points, spin-polarised, 1 step): 2.6 to 15 min each on 16 vCPUs (Intel Xeon), summing to 35 min.", "r²SCAN+rVV10 relaxation in a fixed cell for the elastic constants, with its SCF unconverged, 6 runs (4 atoms, 4,212 k-points, spin-polarised): 6.3 to 19 min each on 16 vCPUs (Intel Xeon), summing to 63 min.", "Together these used 26 vCPU-hours."]}}